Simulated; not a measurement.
{"formula": "Ag", "space_group": "Fm-3m", "property": "dilute substitutional solute", "of": {"solute": "Ti"}, "method": {"name": "r²SCAN supercell, relaxed in a fixed cell and corrected for its strain", "program": "dft", "known_error": "In pure non-magnetic metals, plain r²SCAN missed 22 measured heats of solution by 0.13 eV on average and up to 0.5, 32 changes of volume by 0.6 Å³ and up to 3.8, with transition metals' the worst, and 18 bindings with a vacancy by 0.07 eV and up to 0.2, and all three heats at saturation were 0.3 to 0.7 eV too high."}, "notes": ["One atom of Ti took the place of one of Ag in a supercell of 48 atoms that repeats every 10.1 Å, and the atoms were relaxed in the fixed cell.", "No site between the atoms was calculated. Each relaxation kept its starting symmetry, so a lower form with less would have been missed. Zero-point motion and the entropy of vibrations are left out."], "caution": "Some of these results are doubtful; see the notes after them.", "values": {"replaces": "Ag", "heat_of_solution_from_its_element_eV": 0.63, "heat_of_solution_at_saturation_eV": 0.74, "change_of_volume_Å3_per_solute_atom": 0.3, "solute_moment_μB": 1.3, "strongest_binding_with_a_neighbouring_vacancy_eV": -0.1}, "structure": {"cell": {"a": 4.105}, "sites": [["Ag", "4a", 0, 0, 0]], "relaxed_in": "r²SCAN", "starting_structure": "a measured one from the Crystallography Open Database"}, "ground_state": {"method": "r²SCAN", "program": "dft", "energy_above_hull_meV_per_atom": 0, "magnetic_order": "none"}, "notes_on_the_results": {"notes": ["Its heat of solution is 0.63 eV, counted from ω-Ti (space group P6/mmm, lower in r²SCAN than its usual form). At saturation the heat is 0.74 eV, with a chemical potential, counted from the element at 0 K, of −0.11 eV for Ti, in equilibrium with solid TiAg from the Materials Project. The higher that is, the less dissolves.", "Relaxing moves the nearest atoms: 12 Ag by under 0.01 Å on average. By the cell's stress and the host's bulk modulus, each atom of Ti would swell the crystal by 0.3 Å³, or 2% of a mean atom's volume. The Ti has a moment of 1.32 μB. A real solute's may fluctuate or be screened, which this calculation can't show, and its size and heat depend on it. The cell has a net moment of 1.78 μB, along the solute's.", "Its binding energy with a vacancy of Ag at 2.90 Å is −0.10 eV, so they repel. There the Ti moves 0.06 Å towards the empty site. That is counted from the solute and the vacancy in cells of their own, with every cell corrected for its strain.", "With the vacancy, the cell has a net moment of 1.9 μB, which the real crystal may lack, and the binding energy is that of this magnetic state."]}, "run_times": {"this_property": ["Choice of a supercell: 3 s on 16 vCPUs (AMD EPYC).", "r²SCAN single point, 3 runs (1 atom, 8,640 k-points): 38 to 40 s each on 4 vCPUs (AMD EPYC), summing to 2.0 min.", "r²SCAN single point, 6 runs: from 77 s to 5.9 min (both of those: 47 atoms, 3×3×3 k-mesh, spin-polarised) on 16 vCPUs (AMD EPYC), summing to 21 min.", "r²SCAN single point (47 atoms, 180 k-points, spin-polarised): 10 min on 32 vCPUs (AMD EPYC).", "r²SCAN relaxation in a fixed cell, 8 runs (3×3×3 k-mesh): from 33 s (48 atoms, 3 steps) to 5.0 min (47 atoms, spin-polarised, 3 steps) on 16 vCPUs (AMD EPYC), summing to 12 min.", "Together these used 14 vCPU-hours.", "Its runs, timed or not, include those on the perfect crystal, but not any shared ones behind its elements' energies and its competing phases."]}}